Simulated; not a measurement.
{"formula": "BaAgScSe2S", "space_group": "Cmcm", "property": "Seebeck coefficient against doping and temperature", "of": {"carriers": "holes"}, "method": {"name": "Boltzmann equation at a constant relaxation time, on HSE06's bands with spin–orbit coupling, as our own script fitted them to its levels and r²SCAN's", "program": "The DFT code and BoltzTraP2 26.3.1", "known_error": "In our only tests with gaps over 1 eV in r²SCAN, on three oxides and TiCoSb, whose gaps reach 2.2 eV, it fell short of all 14 measured coefficients, typically by a third. Our checks add no k-points between the lines that a note describes, so a value can occasionally be off by several times what they show, above all where many bands cross near an edge, as in a supercell."}, "notes": ["Each mass is that of one parabolic band with as many holes and the same conductivity or Seebeck coefficient.", "The values without an axis are for grains of all orientations side by side.", "While one sign of carrier conducts, the coefficient depends on how the relaxation time changes with energy, and not on its length. The second set of values has scattering in proportion to the density of states, which in doped crystals missed measurements by more, nearly always falling short, and sometimes had the wrong sign.", "Doping only moves the Fermi level in the static crystal's bands, which is crude at 10²¹ per cm³. Phonon drag and polarons are left out, and whether the crystal can be so doped or so heated isn't calculated.", "The remaining notes are on the crystal's structure and ground state.", "r²SCAN puts Cu's and Ag's filled d levels too high, so such a compound's gap is typically 0.6 to 1.1 eV too narrow, and can close."], "values": {"net_doping_per_cm3": [1e+18, 1e+19, 1e+20, 1e+21], "seebeck_coefficient_microvolt_per_K": {"300 K": [424, 234, 99, 37], "600 K": [546, 351, 181, 75], "900 K": [625, 428, 244, 109]}, "seebeck_coefficient_with_scattering_by_density_of_states_microvolt_per_K": {"300 K": [359, 170, 37, 0], "600 K": [459, 264, 96, 13], "900 K": [526, 330, 147, 30]}, "seebeck_coefficient_by_axis_microvolt_per_K": {"a": {"300 K": [415, 225, 84, 39], "600 K": [529, 334, 165, 76], "900 K": [610, 413, 232, 109]}, "b": {"300 K": [433, 245, 111, 35], "600 K": [560, 366, 192, 73], "900 K": [635, 438, 251, 107]}, "c": {"300 K": [440, 251, 119, 36], "600 K": [573, 377, 203, 75], "900 K": [646, 449, 260, 110]}}, "conductivity_over_relaxation_time_1e18_per_ohm_m_s": {"300 K": [0.049, 0.47, 3.8, 25], "600 K": [0.039, 0.38, 3.5, 25], "900 K": [0.033, 0.33, 3.1, 23]}, "conductivity_over_relaxation_time_by_axis_1e18_per_ohm_m_s": {"a": {"300 K": [0.089, 0.84, 6.0, 33], "600 K": [0.063, 0.62, 5.2, 33], "900 K": [0.049, 0.49, 4.4, 31]}, "b": {"300 K": [0.029, 0.28, 2.5, 19], "600 K": [0.026, 0.25, 2.4, 18], "900 K": [0.023, 0.23, 2.2, 17]}, "c": {"300 K": [0.03, 0.29, 2.8, 24], "600 K": [0.028, 0.28, 2.8, 23], "900 K": [0.027, 0.26, 2.6, 22]}}, "undoped_seebeck_coefficient_microvolt_per_K": {"900 K": -43}, "undoped_seebeck_coefficient_with_scattering_by_density_of_states_microvolt_per_K": {"900 K": -9}, "undoped_seebeck_coefficient_by_axis_microvolt_per_K": {"a": {"900 K": -223}, "b": {"900 K": 63}, "c": {"900 K": 357}}, "undoped_conductivity_over_relaxation_time_1e18_per_ohm_m_s": {"900 K": 6.4e-05}, "undoped_conductivity_over_relaxation_time_by_axis_1e18_per_ohm_m_s": {"a": {"900 K": 0.00011}, "b": {"900 K": 4.1e-05}, "c": {"900 K": 3.9e-05}}, "undoped_carriers_of_each_sign_per_cm3": {"900 K": 930000000000000.0}, "fermi_level_below_the_valence_band_top_eV": {"300 K": [-0.06, 0.0, 0.11, 0.34], "600 K": [-0.19, -0.07, 0.07, 0.32], "900 K": [-0.35, -0.17, 0.02, 0.3]}, "conductivity_mass_in_electron_masses": {"300 K": [0.57, 0.6, 0.75, 1.1], "600 K": [0.72, 0.73, 0.81, 1.1], "900 K": [0.86, 0.86, 0.92, 1.2]}, "seebeck_mass_in_electron_masses": {"300 K": [0.58, 0.6, 0.76, 1.2], "600 K": [0.75, 0.77, 0.88, 1.3], "900 K": [0.93, 0.93, 1.0, 1.3]}, "highest_power_factor_over_relaxation_time_1e10_W_per_m_K2_s": {"300 K": 4.3, "600 K": 14, "900 K": 27}, "doping_at_that_power_factor_per_cm3": {"300 K": 3e+20, "600 K": 5e+20, "900 K": 9e+20}, "seebeck_coefficient_at_that_power_factor_microvolt_per_K": {"300 K": 70, "600 K": 101, "900 K": 112}, "with_a_coefficient_of_at_least_100_microvolt_per_K": {"highest_power_factor_over_relaxation_time_1e10_W_per_m_K2_s": {"300 K": 3.7}, "doping_at_that_power_factor_per_cm3": {"300 K": 1e+20}, "seebeck_coefficient_at_that_power_factor_microvolt_per_K": {"300 K": 100}}, "gap_of_these_bands_eV": 1.8}, "structure": {"cell": {"a": 4.128, "b": 13.906, "c": 10.249}, "sites": [["Ag", "4c", 0, 0.47, 0.25], ["Ba", "4c", 0, 0.7429, 0.25], ["Sc", "4a", 0, 0, 0], ["Se", "8f", 0, 0.3674, 0.0411], ["S", "4c", 0, 0.0711, 0.25]], "relaxed_in": "r²SCAN", "starting_structure": "a calculated one from the Open Quantum Materials Database"}, "ground_state": {"method": "r²SCAN", "program": "dft", "energy_above_hull_meV_per_atom": 35, "magnetic_order": "none"}, "notes_on_the_results": {"notes": ["The bands are r²SCAN's, corrected by a fit to HSE06's own levels at 36 k-points. Near the edges the fit misses a point that is left out of it by about 2 meV, on average.", "The bands have a gap of 1.80 eV, against a gap of 1.26 eV in r²SCAN with spin–orbit coupling.", "Within 0.3 eV of their top, the valence bands have maxima at Γ (one valley) and at Γ (one valley, 0.13 eV lower).", "The sums count the calculated bands' states within 1.2 eV of the band edges, with BoltzTraP2's limit on the Fermi function's argument (fd._FD_XMAX) set to 60. For the second set, our script finds the mean squared velocity at each energy in bins of 0.005 meV, on up to eight randomly shifted k-meshes.", "BoltzTraP2 interpolated the bands from 373 k-points that symmetry leaves distinct, and misses further points near the edges by about 1 meV. The crystal's lattice planes lie up to 10.2 Å apart, so each k-point near a band edge was put on a line of 12 across the zone, at right angles to those planes. As a check, the sums were repeated with lines of half as many, and with a Fourier series that is smoother from one line to the next, each time with other random shifts. That changes the given tables of Seebeck coefficients and conductivities by 4% or less, with a coefficient's size taken as at least 86 μV/K and at most 500.", "The undoped values hang on the gap, and the coefficient above all on the assumption that electrons and holes have the same relaxation time. At 900 K they hold only for a perfect crystal, since a real one's defects can outnumber so few carriers. At 300 and 600 K so few carriers cross the gap that they aren't given.", "The highest power factor is sought among the dopings of 10¹⁷ to 10²¹ per cm³ that give the coefficient the carriers' own sign, and leave the Fermi level within 0.5 eV of the gap. At 300 K its coefficient is under 100 μV/K in size, so the carriers' own conduction of heat would leave a poor thermoelectric."]}, "run_times": {"this_property": ["r²SCAN+SOC single point with band energies, 4 runs (12 atoms, 48 k-points): from 15 s (bands at 6 k-points) to 63 s (bands at 81 k-points) on 16 vCPUs (Intel Xeon), summing to 2.8 min.", "Gaussian-process model of a hybrid's correction to the bands, 3 runs: 1 to 2 s each on 4 vCPUs (AMD EPYC), summing to 4 s.", "HSE06+SOC single point with band energies, 2 runs (12 atoms, 12 k-points, light settings): 3.4 min (bands at 18 k-points) and 4.5 min (bands at 12 k-points) on 16 vCPUs (Intel Xeon).", "r²SCAN+SOC single point with band energies, 3 runs (12 atoms, 48 k-points): from 42 s to 58 s (both of those: bands at 72 k-points) on 16 vCPUs (Intel Xeon), summing to 2.6 min.", "BoltzTraP2, band interpolation and Boltzmann transport, 3 runs (12 atoms, 11 bands): from 14 s (275 irreducible k-points) to 23 s (373 irreducible k-points) on 4 vCPUs (Intel Xeon), summing to 51 s.", "BoltzTraP2, band interpolation and search for valleys (12 atoms, 11 bands, 162 irreducible k-points): 2 s on 4 vCPUs (Intel Xeon).", "Together these used 3.6 vCPU-hours."]}}